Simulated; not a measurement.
{"series": "Ions by the loss of Cl from TaFₙCl3, in the gas", "what_changes": "the number of F ligands, n", "about": "These values are gathered from the members' own records, and the series may have further members that aren't given here. A pair of members is compared in the methods that have both. The methods disagree on it if two put it in opposite orders, each by more than any stated margin, and it's otherwise too close to tell if one is within that margin. Signs are counted likewise. A percentage is null where the mean size is within the margin. Agreement between methods doesn't show that they're right.", "quantities": [{"quantity": "the threshold at 0 K of dissociative attachment, with the electron on what is lost, in eV", "methods_and_checks": ["A threshold is the least energy that an electron has to bring for the parts at rest, with no barrier or resonance calculated, and a negative one means that the step gives out energy. Single points in PySCF, in a triple-zeta basis with diffuse functions (quadruple zeta for CCSD(T)), on ωB97X-D3(BJ) structures, with a shared spin–orbit shift and, unless the value is vertical, zero-point energy. A member may never have been made. Each ion has the lowest form that any start reached. Other isomers weren't searched for, and may lie lower. Thresholds of attachment aren't checked against measurements."], "members": [{"member": "e⁻ + TaCl3 → TaCl2 + Cl⁻", "note": "The methods disagree on the spin of TaCl3: the triplet is lower in PBE0-D3(BJ), by up to 0.03 eV. The relaxed TaCl3 is taken as the singlet in every method. The methods disagree on the spin of TaCl2: the doublet is lower in ωB97M-V, by up to 0.03 eV. The relaxed TaCl2 is taken as the quartet in every method. Its own record has more doubts.", "ωB97M-V": 1.38, "PBE0-D3(BJ)": 1.23, "r²SCAN-D4": 1.34, "B2GP-PLYP-D3(BJ)": 1.36, "CCSD(T)": 1.27}, {"member": "e⁻ + TaFCl3 → TaFCl2 + Cl⁻", "note": "The triplet of TaFCl2 lies too close to its singlet to be sure of its spin. In ωB97M-V, TaFCl2 is a mixture of spins (⟨S²⟩ is 0.29, against 0.00 for a pure singlet), and no energy is corrected for that.", "ωB97M-V": 0.61, "PBE0-D3(BJ)": 0.81, "r²SCAN-D4": 0.82, "B2GP-PLYP-D3(BJ)": 0.8, "CCSD(T)": 0.65}, {"member": "e⁻ + TaF2Cl3 → TaF2Cl2 + Cl⁻", "ωB97M-V": 0.35, "PBE0-D3(BJ)": 0.47, "r²SCAN-D4": 0.58, "B2GP-PLYP-D3(BJ)": 0.57, "CCSD(T)": 0.47}], "agreement": {"margin": 0.05, "all methods": {"on_each_member's_sign": {"agree": 3, "disagree": 0}, "on_each_pair's_order": {"agree": 3, "disagree": 0}}, "PBE0-D3(BJ) against ωB97M-V": {"on_each_member's_sign": {"agree": 3, "disagree": 0}, "on_each_pair's_order": {"agree": 3, "disagree": 0}, "mean_difference": 0.0567, "mean_absolute_difference_as_percent_of_the_mean_size": 20.1, "mean_absolute_difference_in_changes_between_members_as_percent_of_their_mean_size": 34.0}, "r²SCAN-D4 against ωB97M-V": {"on_each_member's_sign": {"agree": 3, "disagree": 0}, "on_each_pair's_order": {"agree": 3, "disagree": 0}, "mean_difference": 0.133, "mean_absolute_difference_as_percent_of_the_mean_size": 20.5, "mean_absolute_difference_in_changes_between_members_as_percent_of_their_mean_size": 26.2}, "B2GP-PLYP-D3(BJ) against ωB97M-V": {"on_each_member's_sign": {"agree": 3, "disagree": 0}, "on_each_pair's_order": {"agree": 3, "disagree": 0}, "mean_difference": 0.13, "mean_absolute_difference_as_percent_of_the_mean_size": 18.4, "mean_absolute_difference_in_changes_between_members_as_percent_of_their_mean_size": 23.3}, "CCSD(T) against ωB97M-V": {"on_each_member's_sign": {"agree": 3, "disagree": 0}, "on_each_pair's_order": {"agree": 3, "disagree": 0}, "mean_difference": 0.0167, "mean_absolute_difference_as_percent_of_the_mean_size": 11.5, "mean_absolute_difference_in_changes_between_members_as_percent_of_their_mean_size": 22.3}}}, {"quantity": "the threshold at 0 K of dissociative ionisation, in eV", "methods_and_checks": ["A threshold is the least energy that an electron has to bring for the parts at rest, with no barrier or resonance calculated, and a negative one means that the step gives out energy. Single points in PySCF, in a triple-zeta basis with diffuse functions (quadruple zeta for CCSD(T)), on ωB97X-D3(BJ) structures, with a shared spin–orbit shift and, unless the value is vertical, zero-point energy. A member may never have been made. Each ion has the lowest form that any start reached. Other isomers weren't searched for, and may lie lower. The check that follows covers only the members that are marked as within it. On 16 measured thresholds of dissociative ionisation (of halomethanes, three hydrides and three carbonyls), ωB97M-V is off by a mean of 0.25 eV (2.1%), which passes the limit of 3% that was set beforehand, as do its trends."], "members": [{"member": "e⁻ + TaCl3 → TaCl2⁺ + Cl + 2 e⁻", "note": "The methods disagree on the spin of TaCl3: the triplet is lower in PBE0-D3(BJ), by up to 0.03 eV. The relaxed TaCl3 is taken as the singlet in every method. In ωB97M-V, TaCl3 is a mixture of spins (⟨S²⟩ is 0.43, against 0.00 for a pure singlet), and no energy is corrected for that.", "ωB97M-V": 12.68, "PBE0-D3(BJ)": 12.51, "r²SCAN-D4": 12.61, "B2GP-PLYP-D3(BJ)": 12.58, "CCSD(T)": 12.61}, {"member": "e⁻ + TaFCl3 → TaFCl2⁺ + Cl + 2 e⁻", "ωB97M-V": 12.07, "PBE0-D3(BJ)": 12.03, "r²SCAN-D4": 12.05, "B2GP-PLYP-D3(BJ)": 12.0, "CCSD(T)": 11.96}, {"member": "e⁻ + TaF2Cl3 → TaF2Cl2⁺ + Cl + 2 e⁻", "ωB97M-V": 11.39, "PBE0-D3(BJ)": 11.34, "r²SCAN-D4": 11.41, "B2GP-PLYP-D3(BJ)": 11.38, "CCSD(T)": 11.37}], "agreement": {"margin": 0.05, "all methods": {"on_each_member's_sign": {"agree": 3, "disagree": 0}, "on_each_pair's_order": {"agree": 3, "disagree": 0}}, "PBE0-D3(BJ) against ωB97M-V": {"on_each_member's_sign": {"agree": 3, "disagree": 0}, "on_each_pair's_order": {"agree": 3, "disagree": 0}, "mean_difference": -0.0867, "mean_absolute_difference_as_percent_of_the_mean_size": 0.7, "mean_absolute_difference_in_changes_between_members_as_percent_of_their_mean_size": 10.1}, "r²SCAN-D4 against ωB97M-V": {"on_each_member's_sign": {"agree": 3, "disagree": 0}, "on_each_pair's_order": {"agree": 3, "disagree": 0}, "mean_difference": -0.0233, "mean_absolute_difference_as_percent_of_the_mean_size": 0.3, "mean_absolute_difference_in_changes_between_members_as_percent_of_their_mean_size": 7.0}, "B2GP-PLYP-D3(BJ) against ωB97M-V": {"on_each_member's_sign": {"agree": 3, "disagree": 0}, "on_each_pair's_order": {"agree": 3, "disagree": 0}, "mean_difference": -0.06, "mean_absolute_difference_as_percent_of_the_mean_size": 0.5, "mean_absolute_difference_in_changes_between_members_as_percent_of_their_mean_size": 7.0}, "CCSD(T) against ωB97M-V": {"on_each_member's_sign": {"agree": 3, "disagree": 0}, "on_each_pair's_order": {"agree": 3, "disagree": 0}, "mean_difference": -0.0667, "mean_absolute_difference_as_percent_of_the_mean_size": 0.6, "mean_absolute_difference_in_changes_between_members_as_percent_of_their_mean_size": 7.0}}}, {"quantity": "the threshold at 0 K of dissociative attachment, with the electron on what remains, in eV", "methods_and_checks": ["A threshold is the least energy that an electron has to bring for the parts at rest, with no barrier or resonance calculated, and a negative one means that the step gives out energy. Single points in PySCF, in a triple-zeta basis with diffuse functions (quadruple zeta for CCSD(T)), on ωB97X-D3(BJ) structures, with a shared spin–orbit shift and, unless the value is vertical, zero-point energy. A member may never have been made. Each ion has the lowest form that any start reached. Other isomers weren't searched for, and may lie lower. Thresholds of attachment aren't checked against measurements."], "members": [{"member": "e⁻ + TaCl3 → TaCl2⁻ + Cl", "note": "The methods disagree on the spin of TaCl3: the triplet is lower in PBE0-D3(BJ), by up to 0.03 eV. The relaxed TaCl3 is taken as the singlet in every method. The methods disagree on the spin of TaCl2⁻: the singlet is lower in r²SCAN-D4, by up to 0.10 eV. The relaxed TaCl2⁻ is taken as the triplet in every method. Its own record has more doubts.", "ωB97M-V": 3.26, "PBE0-D3(BJ)": 3.41, "r²SCAN-D4": 3.71, "B2GP-PLYP-D3(BJ)": 3.31, "CCSD(T)": 3.17}, {"member": "e⁻ + TaFCl3 → TaFCl2⁻ + Cl", "ωB97M-V": 3.06, "PBE0-D3(BJ)": 3.2, "r²SCAN-D4": 3.33, "B2GP-PLYP-D3(BJ)": 3.1, "CCSD(T)": 2.92}, {"member": "e⁻ + TaF2Cl3 → TaF2Cl2⁻ + Cl", "ωB97M-V": 1.91, "PBE0-D3(BJ)": 2.19, "r²SCAN-D4": 2.35, "B2GP-PLYP-D3(BJ)": 2.12, "CCSD(T)": 1.9}], "agreement": {"margin": 0.05, "all methods": {"on_each_member's_sign": {"agree": 3, "disagree": 0}, "on_each_pair's_order": {"agree": 3, "disagree": 0}}, "PBE0-D3(BJ) against ωB97M-V": {"on_each_member's_sign": {"agree": 3, "disagree": 0}, "on_each_pair's_order": {"agree": 3, "disagree": 0}, "mean_difference": 0.19, "mean_absolute_difference_as_percent_of_the_mean_size": 6.9, "mean_absolute_difference_in_changes_between_members_as_percent_of_their_mean_size": 10.4}, "r²SCAN-D4 against ωB97M-V": {"on_each_member's_sign": {"agree": 3, "disagree": 0}, "on_each_pair's_order": {"agree": 3, "disagree": 0}, "mean_difference": 0.387, "mean_absolute_difference_as_percent_of_the_mean_size": 14.1, "mean_absolute_difference_in_changes_between_members_as_percent_of_their_mean_size": 13.3}, "B2GP-PLYP-D3(BJ) against ωB97M-V": {"on_each_member's_sign": {"agree": 3, "disagree": 0}, "on_each_pair's_order": {"agree": 3, "disagree": 0}, "mean_difference": 0.1, "mean_absolute_difference_as_percent_of_the_mean_size": 3.6, "mean_absolute_difference_in_changes_between_members_as_percent_of_their_mean_size": 12.6}, "CCSD(T) against ωB97M-V": {"on_each_member's_sign": {"agree": 3, "disagree": 0}, "on_each_pair's_order": {"agree": 3, "disagree": 0}, "mean_difference": -0.08, "mean_absolute_difference_as_percent_of_the_mean_size": 2.9, "mean_absolute_difference_in_changes_between_members_as_percent_of_their_mean_size": 9.6}}}]}